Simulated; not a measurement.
{"formula": "Rb2Cr2TiSe6", "space_group": "C2/m", "property": "magnetic ordering temperature, exchange couplings and magnons", "method": {"name": "r²SCAN+rVV10 fit to collinear orders' energies, with a classical Monte Carlo", "program": "The DFT code and UppASD 6.0.2", "known_error": "On insulators in our tests, it came within a quarter of the measured ordering temperature for 8 of 17, and was mostly too high."}, "notes": ["These values belong to the calculated collinear order, which may well not be the real one, and another order would have others.", "The couplings are from the energies of collinear orders, with the relaxed crystal held. 15 runs were made, in cells of up to 22 atoms. The k-meshes have 36 to 80 points.", "The model leaves out anisotropy, which can hold a collinear order against a small gain.", "The Curie–Weiss temperature is much rougher than an ordering temperature, and can have the wrong sign where couplings compete.", "A coupling's neighbours are the number of such pairs that an atom of its first site has, on average.", "With the same couplings, quantum spins S would have mean-field and Curie–Weiss temperatures (S + 1)/S times as large as these classical ones.", "For Cr, Mn, Fe and Ni, r²SCAN's couplings are about 1.2 to 2.2 times too strong (judging by Alaei et al., arXiv:2504.15764). Classical spins order too low, which partly hides that in the temperature.", "The remaining notes are on the crystal's structure and ground state.", "Without a U, the gap in r²SCAN+rVV10 of a compound with moments on an open d shell can be several times too narrow.", "r²SCAN+rVV10 can choose the wrong magnetic order, or give one to a crystal that really has none."], "caution": "Some of these results are doubtful; see the notes after them.", "structure": {"cell": {"a": 6.401, "b": 11.102, "c": 8.275, "beta": 104.8}, "sites": [["Rb", "4g", 0, 0.1656, 0], ["Cr", "4h", 0, 0.3325, 0.5], ["Ti", "2c", 0, 0, 0.5], ["Se", "4i", 0.2802, 0, 0.3234], ["Se", "8j", 0.2275, 0.1663, 0.6764]], "relaxed_in": "r²SCAN+rVV10", "starting_structure": "a calculated one from the Alexandria database"}, "values": {"curie_temperature_K": null, "mean_field_temperature_K": null, "curie_weiss_temperature_K": 116, "model_keeps_the_order": false, "magnon_bandwidth_meV": null, "mean_spins_with_what_they_induce_μB": {"Cr": 3.0}, "chief_couplings": [{"pair": "Cr–Cr", "distance_Å": 3.69, "neighbours": 2, "J_meV": 10.5}, {"pair": "Cr–Cr", "distance_Å": 3.72, "neighbours": 1, "J_meV": 11.7}, {"pair": "Cr–Cr", "distance_Å": 6.41, "neighbours": 4, "J_meV": 0.9}, {"pair": "Cr–Cr", "distance_Å": 6.41, "neighbours": 2, "J_meV": 0.7}, {"pair": "Cr–Cr", "distance_Å": 7.38, "neighbours": 1, "J_meV": -7.7}]}, "ground_state": {"method": "r²SCAN+rVV10", "program": "dft", "energy_above_hull_meV_per_atom": 14, "magnetic_order": "ferromagnetic", "kind_of_order_is_decided_in_this_method": false}, "notes_on_the_results": {"notes": ["They are fitted to E = −Σ J e·e over pairs of unit vectors, so a positive J favours parallel spins. There are 6 couplings, out to 8.3 Å, which take in those of longer bonds. Of the couplings, 1 is too small to tell from none, and taken as none. The fit has no separate term for one bond within that reach, at 7.40 Å, so its coupling is either missing or taken in by others. The fit misses the energies by 0.07 meV per spin, where those energies span 26 meV per spin.", "All of one atom's couplings add up to: Cr +30.0 meV.", "Cooled in UppASD, the model ends in a spiral or canted state, 0.85 meV per spin below this order. That gain is 5.4% of the cooled state's energy. In that state the Cr–Cr pairs at 3.69 Å that are parallel in this order have a mean cosine of +0.81, and the Cr–Cr pairs at 7.38 Å that are parallel in this order have a mean cosine of −0.11.", "In a classical Monte Carlo (UppASD) the cooled state orders at 33 K, against 123 K in mean field. Since that state isn't the collinear order that was calculated, neither of its temperatures is given as a value. In one direction its order has next to no stiffness, since its layers or chains are hardly coupled or since couplings cancel, and a lone layer or chain of such spins never quite orders. So the Monte Carlo's figure is only an estimate: the temperature at which the order spreads across the finite sample that was simulated, or across one of its layers. Whether and where the real crystal orders would depend on its anisotropy and on quantum fluctuations, which are left out.", "The remaining notes are on the crystal's structure and ground state.", "The magnetic order is undecided, since the lowest states are too close to rank with confidence."]}, "run_times": {"this_property": ["r²SCAN+rVV10 single point, 15 runs (spin-polarised): from 9 s (11 atoms, 80 k-points) to 51 s (22 atoms, 45 k-points) on 16 vCPUs, summing to 7.5 min.", "UppASD, classical Heisenberg Monte Carlo temperature scan with the model's ground state (2 spins and 10 couplings per cell, supercells of some thousands of spins): 96 s on 16 vCPUs (AMD EPYC).", "Together these used 2.4 vCPU-hours."]}}